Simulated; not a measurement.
{"formula": "C4H3FN2O2", "space_group": "P2_1/c", "property": "relaxed structure and formation energy", "method": {"name": "r²SCAN+rVV10", "program": "dft", "known_error": "On molecular and organic crystals with hydrogen in our tests, none with a Hubbard U, it put 14 formation energies 0.1 eV per atom below their measured enthalpies, and made volumes 5% too small, on average. Its competing phases and elements may have used any of our builds. Put on one zero, their energies agreed within 0.13 meV per atom in nine of ten, but about one magnetic run in fifty ended in another state."}, "notes": ["The hull is built from a list of measured and predicted phases of these elements, in the same method. Most of those were relaxed by a learned potential and then loosely by DFT, which in a few left the potential's cell as it was.", "The formation energy leaves out zero-point energy, which matters with so much hydrogen, and in our tests those of compounds rich in N–H bonds lay 0.06 to 0.19 eV per atom below their measured enthalpies.", "The cohesive energy is relative to free atoms, and not to free molecules.", "An organic compound can lie far above the hull and still keep, since its bonds change only over high barriers.", "The groups are judged by their atoms' distances, and leave out bonds to metals.", "A label such as C1 counts that element's sites, in the structure's order.", "The formation energy is relative to graphite, H₂ molecules, O₂ molecules, N₂ molecules and F₂ molecules.", "Our list of phases has no other structure of this formula, so none was compared.", "In a crystal of molecules, the gap in r²SCAN+rVV10 was typically 35 to 45% narrower than by G₀W₀ in our tests."], "values": {"formation_energy_eV_per_atom": -0.598, "energy_above_hull_meV_per_atom": 178, "cohesive_energy_eV_per_atom": 5.1, "band_gap_eV": 3.5, "gap_is_direct": false, "least_direct_gap_eV": 3.56, "density_g_per_cm3": 1.94, "volume_Å3_per_atom": 9.26, "magnetic_order": "none", "covalent_groups_of_non_metals_per_formula_unit": {"C4H3FN2O2": 1}, "dimensions_of_bonding": 0, "is_polar": false, "nearest_neighbours_Å": {"H–N": 1.03, "C–H": 1.08, "C–O": 1.23, "C–F": 1.34}, "neighbours": {"C1": "1 H at 1.08 Å, 1 C at 1.35 Å and 1 N at 1.36 Å (C–C–N 120°)", "C2": "1 O at 1.23 Å and 2 N at 1.37 Å", "C3": "1 F at 1.34 Å and 2 C at 1.35 and 1.43 Å", "C4": "1 O at 1.24 Å, 1 N at 1.38 Å and 1 C at 1.43 Å", "H1": "1 C at 1.08 Å", "H2": "1 N at 1.04 Å, facing 1 O at 1.74 Å (N–H···O 178°)", "H3": "1 N at 1.03 Å, facing 1 O at 1.76 Å (N–H···O 165°)", "O1 and O2": "1 C at 1.23 to 1.24 Å", "N1 and N2": "1 H at 1.03 to 1.04 Å and 2 C at 1.36 to 1.38 Å (C–N–C 123 to 126°)", "F": "1 C at 1.34 Å"}, "lowest_mixture_of_other_formulas": [{"formula": "NH4HF2", "space_group": "Pmna", "share_of_atoms": 0.333, "formation_energy_eV_per_atom": -1.183, "structure_is_from": "the Materials Project"}, {"formula": "C", "share_of_atoms": 0.229}, {"formula": "CO2", "space_group": "Pa-3", "share_of_atoms": 0.188, "formation_energy_eV_per_atom": -1.384, "structure_is_from": "the Materials Project"}, {"formula": "C3H3O3N3", "space_group": "C2/c", "share_of_atoms": 0.167, "formation_energy_eV_per_atom": -0.711, "structure_is_from": "the Materials Project"}, {"formula": "N2", "space_group": "P4_2/mnm", "share_of_atoms": 0.083, "formation_energy_eV_per_atom": -0.047, "structure_is_from": "the Materials Project"}], "energy_above_that_mixture_meV_per_atom": 178}, "measured": ["The calculation began from the structure of COD 4100080 (doi:10.1021/ja044336a).", "Measured: volume 9.81 Å³/atom (150 K, diffraction)."], "structure": {"cell": {"a": 4.853, "b": 14.868, "c": 6.427, "beta": 106.58}, "sites": [["C", "4e", 0.0944, 0.1823, 0.4029], ["C", "4e", 0.1088, 0.0266, 0.3113], ["C", "4e", 0.1739, 0.6904, 0.233], ["C", "4e", 0.3244, 0.6155, 0.3543], ["H", "4e", 0.2107, 0.2387, 0.4937], ["H", "4e", 0.2619, 0.0204, 0.901], ["H", "4e", 0.4335, 0.0918, 0.5286], ["O", "4e", 0.2328, 0.5463, 0.8252], ["O", "4e", 0.4265, 0.1183, 0.0249], ["N", "4e", 0.1656, 0.5373, 0.3216], ["N", "4e", 0.2294, 0.1012, 0.4264], ["F", "4e", 0.3143, 0.731, 0.7562]], "relaxed_in": "r²SCAN+rVV10", "before_relaxation": {"source": "a measured one from the Crystallography Open Database", "space_group": "P2_1/c", "cell": {"a": 5.154, "b": 15.001, "c": 6.654, "beta": 110.34}, "sites": [["C", "4e", 0.1065, 0.1811, 0.3979], ["C", "4e", 0.1126, 0.0261, 0.3145], ["C", "4e", 0.155, 0.689, 0.2331], ["C", "4e", 0.3101, 0.6146, 0.352], ["H", "4e", 0.218, 0.235, 0.481], ["H", "4e", 0.226, 0.0092, 0.88], ["H", "4e", 0.399, 0.0956, 0.5], ["O", "4e", 0.2252, 0.5467, 0.8312], ["O", "4e", 0.4452, 0.1176, 0.0289], ["N", "4e", 0.16, 0.5373, 0.3189], ["N", "4e", 0.2372, 0.1003, 0.4228], ["F", "4e", 0.2912, 0.7332, 0.7577]]}}, "notes_on_the_results": {"notes": ["DFT reaches this structure both by itself and after a learned potential has taken the relaxation's first steps. No distortion of lower symmetry was looked for, except any that an order of spins or orbitals brings, so the crystal may be unstable against one.", "Its volume ends 8% smaller than in the measured structure from which it began. The calculation leaves out thermal and zero-point expansion.", "The strongest bonds, judged by their lengths, form separate C₄H₃O₂N₂F groups, and the shortest contact between those is H–O at 1.74 Å. Between atoms other than H it is O–N at 2.77 Å.", "The relaxed crystal is itself among the listed phases, and the Materials Project or the COD lists a sample in its space group.", "No moments survive from a start with parallel spins.", "The band gap is indirect, from a point near k = (0.11, 0, 0.2) to the zone-boundary point k = (0.5, 0, 0). The least direct gap lies at a point near k = (0.45, 0, 0.2). Here k is in the reciprocal axes of the conventional cell."]}, "run_times": {"relaxation_and_ground_state": ["The learned potential PET-MAD, first guess at the structure, which DFT may not use (48 atoms): 28 s on 4 vCPUs (Intel Xeon).", "r²SCAN+rVV10 single point, 2 runs (48 atoms, 20 k-points, spin-polarised): 11 to 12 s each on 16 vCPUs (AMD EPYC).", "r²SCAN+rVV10 relaxation, 5 runs (48 atoms): from 5 s (20 k-points, 2 steps) to 26 s (20 k-points, 13 steps) on 16 vCPUs (AMD EPYC), summing to 77 s.", "r²SCAN+rVV10 single point with band energies, 2 runs (48 atoms, 20 k-points): 8 s (bands at 26 k-points) and 15 s (bands at 65 k-points) on 16 vCPUs (AMD EPYC).", "Together these used 35 vCPU-minutes."]}}